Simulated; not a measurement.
{"formula": "C30H28O4S4", "space_group": "P-1", "property": "band gap", "method": {"name": "HSE06, without phonons or spin–orbit coupling, but for the values that name the coupling", "program": "dft", "known_error": ""}, "notes": ["Coordinates of k are in the reciprocal axes of the conventional cell."], "structure": {"cell": {"a": 8.454, "b": 9.064, "c": 9.95, "alpha": 104.05, "beta": 106.06, "gamma": 108.66}, "sites": [["C", "2i", 0.0395, 0.2818, 0.004], ["C", "2i", 0.0459, 0.8271, 0.8142], ["C", "2i", 0.0715, 0.8418, 0.9624], ["C", "2i", 0.0943, 0.3166, 0.3035], ["C", "2i", 0.179, 0.4231, 0.12], ["C", "2i", 0.2064, 0.4408, 0.2687], ["C", "2i", 0.2114, 0.0311, 0.5337], ["C", "2i", 0.2198, 0.9353, 0.6238], ["C", "2i", 0.249, 0.9942, 0.4053], ["C", "2i", 0.267, 0.8004, 0.5847], ["C", "2i", 0.2975, 0.8626, 0.3667], ["C", "2i", 0.3069, 0.7662, 0.4562], ["C", "2i", 0.3107, 0.4666, 0.8073], ["C", "2i", 0.3848, 0.654, 0.8926], ["C", "2i", 0.4264, 0.7574, 0.7983], ["H", "2i", 0.017, 0.2672, 0.8881], ["H", "2i", 0.1807, 0.9532, 0.0522], ["H", "2i", 0.1728, 0.1336, 0.5632], ["H", "2i", 0.2138, 0.4425, 0.5112], ["H", "2i", 0.1733, 0.4185, 0.7243], ["H", "2i", 0.2412, 0.0703, 0.3368], ["H", "2i", 0.2683, 0.5208, 0.097], ["H", "2i", 0.2886, 0.6826, 0.9366], ["H", "2i", 0.3061, 0.3979, 0.8832], ["H", "2i", 0.3326, 0.8351, 0.2694], ["H", "2i", 0.3955, 0.4371, 0.749], ["H", "2i", 0.4683, 0.8902, 0.8602], ["H", "2i", 0.4664, 0.258, 0.2382], ["H", "2i", 0.4891, 0.3036, 0.0111], ["O", "2i", 0.1191, 0.331, 0.4458], ["O", "2i", 0.2645, 0.6988, 0.6659], ["S", "2i", 0.1812, 0.003, 0.7887], ["S", "2i", 0.3934, 0.6129, 0.4189]], "relaxed_in": "r²SCAN+rVV10", "starting_structure": "a measured one from the Crystallography Open Database"}, "values": {"band_gap_eV": 3.91, "gap_type": "indirect, but nearly direct", "valence_top_at": "zone-boundary point k = (0.5, 0, −0.5)", "conduction_bottom_at": "zone-boundary point k = (0.5, 0, 0)", "least_direct_gap_eV": 3.94, "least_direct_gap_at": "zone-boundary point k = (0.5, 0, −0.5)", "band_gap_with_spin_orbit_eV": 3.91}, "ground_state": {"method": "r²SCAN+rVV10", "program": "dft", "energy_above_hull_meV_per_atom": 189, "band_gap_eV": 3.16, "magnetic_order": "none"}, "notes_on_the_results": {"notes": ["Spin–orbit coupling doesn't change the gap in r²SCAN on this structure, and so is taken not to change HSE06's."]}, "run_times": {"this_property": ["HSE06 single point with band energies (66 atoms, 12 k-points, bands at 6 k-points): 59 s on 32 vCPUs (Intel Xeon).", "r²SCAN single point, 2 runs (66 atoms): 9 s (18 k-points) and 45 s (80 k-points) on 16 vCPUs (Intel Xeon).", "r²SCAN single point with band energies, 2 runs (66 atoms, 18 k-points): 34 s (bands at 52 k-points) and 64 s (bands at 82 k-points) on 16 vCPUs (Intel Xeon).", "r²SCAN+SOC single point with band energies (66 atoms, 18 k-points, with a search for the band edges over many further k-points): 17 s on 16 vCPUs (AMD EPYC).", "Together these used 77 vCPU-minutes.", "Of these, the runs added for a study of the band edges with spin–orbit coupling (methods run: r²SCAN, r²SCAN+SOC) used 45 vCPU-minutes.", "A calculation may also rest on runs that weren't added for it."]}}